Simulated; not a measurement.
{"material": "amorphous SiO₂/largely crystalline HfO₂ with an oxide layer of 75% Tb and 25% P", "family": "dipole layers between amorphous silica and largely crystalline hafnia", "design": {"dopant": "Tb", "codopant": "P", "share": 25}, "added_cations_1e14_per_cm2": {"P": 1.81, "Tb": 5.44}, "method": "Learned potentials made this structure. NEP89 quenched the two films, and PET-MAD relaxed them, and then, with every mass set to 25 u, melted the middle of the stack at 5000 K, held it at 3200 K for 4.5 ps, cooled it to 1400 K in 9 ps and then to 100 K, and relaxed it. r²SCAN in our DFT code at 500 eV (PAW, Γ point, dipole correction) then relaxed it for up to 12 steps, towards 0.12 eV/Å. Atoms tagged 0 stayed where the potentials put them, and those tagged 2 moved as one body. The undoped stacks' and crystalline oxides' values were calculated beforehand in our DFT code, with the same PAW files. A threshold shift is the vacuum step of a blank, which is the same stack with a layer of HfO₂, less this stack's. The learned potential is poor for open 4f shells, so it melted Y in place of Tb, and only the DFT relaxation tells the two apart. There Tb is trivalent, with its 4f electrons held in the core, so their levels are left out of the gap. In trials with P alone, no chain of bonds joined the silica to the hafnia in 3 of 16 cells. The shift of such a cell is that of two separate faces with the oxide between them, and not of a bonded gate stack.", "check_against_measurements": "This method missed its check: for six elements, differences between mean shifts were 0.32 V off, where 0.25 was allowed and predicting no change gives 0.44. That supports a large change's direction, and not its size. The other quantities are unchecked. No measured shift was compared for P. No measured shift was compared for Tb.", "limits": "There is no silicon channel, gate metal or fixed charge, and the layer was put at the interface by hand. The potentials have no explicit long-range electrostatics. PET-MAD's energies favour large dipoles more than r²SCAN's do, so it probably exaggerates differences between layers. The slab's free faces can set its gap. The melt's height is fixed by an assumed volume for each oxide, which the added thickness mostly repeats.", "note": "This is one small glass. Its step scatters from glass to glass by 0.6 to 1.2 V, depending on the layer, so only the mean of many is a prediction. A state's shares are as our DFT code divides it among the atoms, and another division would give other shares.", "caution": "Some of these results are doubtful; see the notes after them.", "zero_of_the_shifts": "The blank only adds HfO₂ to HfO₂, which should shift nothing, yet its vacuum step lies 0.26 ± 0.05 V from that of the stack with no layer, for an unknown cause. So the zero of these shifts is unsure by about that much, and those from the blank were mostly more negative than the measured ones.", "threshold_shift_of_all_cells_V": {"mean": -0.314, "standard_error": 0.079, "cells": 126, "mean_from_the_stack_with_no_layer": -0.048}, "r2SCAN": {"vacuum_step_hafnia_less_silica_eV": -1.087, "slab_gap_eV": 4.095, "highest_filled_state_shares": {"Si": 0.0, "O": 0.96, "Hf": 0.04, "P": 0.0, "Tb": 0.0}, "lowest_empty_state_shares": {"Si": 0.01, "O": 0.41, "Hf": 0.56, "P": 0.0, "Tb": 0.02}, "threshold_shift_V": -0.286, "largest_force_left_eV_per_angstrom": 0.454, "dopants": {"P": {"effective_coordination_number": 3.87, "oxygen_bond_angstrom": 1.534, "share_of_its_oxygens_on_Si": 0.0, "share_of_its_oxygens_on_Hf": 0.71}, "Tb": {"effective_coordination_number": 5.89, "oxygen_bond_angstrom": 2.322, "share_of_its_oxygens_on_Si": 0.56, "share_of_its_oxygens_on_Hf": 0.59}}, "Si_O_Si_bridges": 40, "oxygens_on_one_Si": 16, "O_O_bonds": 0}, "structure_from_the_learned_potentials": {"cell_angstrom": [10.5, 10.5, 29.0], "elements": "Si Si Si O Si O Si O O O O Si Si Si Si O O Si O Si Si O O Si O Si O O Si O O Si O Si O Si Si O Si Si Si O O O O O O O O Si O O O O Si O O O O O O O O O O O O O O O O O O Hf Hf O O O O O O O O O Hf O O O O O O O O Hf O O O Hf O Hf O O Hf O Hf Hf Hf O O O Hf O O Hf Hf O O Hf O O Hf Hf O O O Hf Hf O O Hf Hf O Hf O O O O Hf Hf O O Hf O O O P Tb O O Tb O O O O O O O Tb Tb Tb O O O P Tb O", "tags": "1011110001110111010111011010011010000100011100000101010010010000010101112111121121112221222121112212112211222222221122221121211112112121121212211111111111111111111111", "positions_angstrom": [[4.475, 6.21, 10.415], [4.583, 10.281, 6.025], [0.54, 6.598, 15.867], [1.61, 0.556, 11.995], [0.97, 9.636, 12.591], [6.912, 5.657, 12.232], [7.96, 3.932, 8.41], [3.571, 0.845, 5.267], [2.392, 4.998, 7.529], [3.396, 2.5, 11.208], [5.736, 6.826, 9.578], [8.876, 8.995, 11.411], [2.43, 1.911, 5.784], [2.988, 0.941, 11.256], [4.773, 3.029, 10.423], [3.023, 0.533, 9.697], [4.439, 0.126, 7.628], [0.284, 4.209, 12.343], [9.932, 1.533, 7.283], [8.372, 6.136, 11.705], [9.064, 2.484, 10.761], [4.294, 6.85, 11.888], [4.771, 2.489, 8.805], [4.083, 9.802, 13.621], [8.455, 2.077, 12.26], [3.667, 1.329, 8.429], [3.124, 6.496, 9.604], [2.744, 3.464, 5.355], [8.448, 7.494, 6.581], [9.891, 9.984, 12.248], [4.11, 0.084, 12.133], [3.612, 7.319, 6.312], [6.609, 10.112, 16.203], [7.721, 10.218, 5.843], [0.664, 5.128, 5.663], [2.115, 6.365, 8.36], [6.062, 6.389, 8.05], [7.446, 7.99, 15.216], [2.249, 4.91, 5.904], [8.604, 1.15, 8.137], [9.87, 1.815, 5.679], [4.716, 4.618, 10.459], [9.843, 8.587, 10.177], [8.27, 3.702, 10.013], [9.361, 3.34, 5.342], [0.924, 1.578, 5.214], [7.606, 2.42, 7.952], [9.434, 7.773, 7.859], [8.337, 8.736, 5.541], [9.82, 7.23, 9.31], [4.711, 6.505, 7.19], [5.985, 2.467, 11.314], [7.852, 10.403, 7.456], [0.046, 3.068, 11.17], [9.651, 4.77, 6.085], [9.295, 4.494, 7.658], [0.677, 6.408, 9.093], [6.132, 10.405, 5.498], [3.072, 6.178, 5.255], [8.742, 6.273, 10.11], [4.128, 8.732, 5.725], [7.008, 7.414, 7.275], [8.808, 6.131, 5.751], [6.715, 4.896, 8.04], [2.352, 7.602, 7.321], [0.338, 3.389, 13.767], [8.712, 0.802, 5.1], [3.249, 8.511, 13.988], [2.51, 1.845, 7.411], [9.06, 1.209, 9.724], [9.314, 4.996, 12.441], [1.525, 5.172, 12.145], [8.74, 1.706, 23.827], [9.005, 7.106, 19.75], [7.962, 2.725, 17.167], [8.781, 2.844, 15.318], [10.241, 1.688, 20.233], [8.71, 3.457, 21.872], [8.384, 0.886, 18.009], [2.324, 9.337, 19.077], [1.055, 8.692, 23.9], [2.376, 1.342, 19.546], [7.634, 4.536, 17.668], [0.902, 6.87, 14.34], [4.864, 5.194, 22.357], [8.743, 8.699, 23.836], [8.707, 10.446, 21.88], [3.844, 5.952, 14.388], [5.984, 3.448, 22.06], [3.494, 1.699, 23.839], [8.713, 6.957, 21.871], [1.853, 4.205, 19.561], [0.74, 6.951, 22.071], [3.691, 3.417, 19.576], [4.812, 5.096, 20.134], [9.693, 5.214, 20.32], [3.496, 8.69, 23.827], [7.454, 6.948, 23.453], [3.82, 3.646, 17.653], [10.12, 5.203, 22.358], [0.877, 9.979, 14.19], [3.244, 6.62, 18.449], [7.448, 3.452, 23.453], [3.461, 6.928, 21.879], [5.209, 6.858, 19.222], [0.892, 0.075, 19.906], [10.12, 8.698, 22.37], [3.454, 10.451, 21.882], [3.455, 3.439, 21.873], [3.494, 5.186, 23.833], [10.12, 1.7, 22.365], [1.053, 1.701, 23.895], [1.05, 5.2, 23.891], [7.451, 10.45, 23.461], [7.461, 6.157, 16.635], [8.086, 10.317, 14.151], [0.732, 3.45, 22.074], [2.205, 10.446, 23.47], [6.304, 8.696, 23.884], [0.733, 10.448, 22.087], [0.072, 3.598, 19.632], [1.549, 7.526, 18.742], [6.299, 5.199, 23.882], [9.046, 9.655, 16.252], [8.74, 5.207, 23.824], [2.417, 6.755, 13.059], [4.023, 0.046, 19.375], [6.083, 2.298, 17.1], [6.72, 5.307, 14.987], [2.203, 6.942, 23.464], [0.273, 3.505, 15.867], [0.04, 8.607, 20.234], [4.863, 1.7, 22.363], [4.904, 8.734, 20.0], [6.301, 1.705, 23.886], [0.117, 10.287, 17.967], [1.298, 7.868, 16.709], [4.872, 8.694, 22.36], [5.264, 1.061, 15.902], [5.979, 10.449, 22.076], [3.989, 0.206, 17.368], [2.204, 3.446, 23.461], [5.986, 6.944, 22.062], [7.235, 6.76, 18.997], [8.608, 7.633, 12.306], [9.091, 10.071, 17.807], [6.51, 0.594, 12.378], [5.638, 9.375, 13.666], [1.543, 8.298, 12.006], [7.19, 3.724, 13.483], [8.513, 8.945, 18.592], [10.012, 3.264, 17.734], [9.484, 6.153, 16.023], [7.508, 9.722, 11.128], [10.359, 6.614, 18.44], [0.888, 1.668, 15.766], [5.498, 6.633, 17.175], [1.94, 10.188, 16.098], [5.686, 6.981, 13.679], [3.712, 5.436, 16.543], [6.073, 1.951, 14.247], [1.397, 5.182, 16.255], [4.841, 1.73, 20.122], [7.71, 9.475, 15.358], [9.95, 1.208, 13.887], [3.627, 0.424, 14.734]]}, "structure_after_r2SCAN": {"cell_angstrom": [10.5, 10.5, 29.0], "elements": "Si Si Si O Si O Si O O O O Si Si Si Si O O Si O Si Si O O Si O Si O O Si O O Si O Si O Si Si O Si Si Si O O O O O O O O Si O O O O Si O O O O O O O O O O O O O O O O O O Hf Hf O O O O O O O O O Hf O O O O O O O O Hf O O O Hf O Hf O O Hf O Hf Hf Hf O O O Hf O O Hf Hf O O Hf O O Hf Hf O O O Hf Hf O O Hf Hf O Hf O O O O Hf Hf O O Hf O O O P Tb O O Tb O O O O O O O Tb Tb Tb O O O P Tb O", "tags": "1011110001110111010111011010011010000100011100000101010010010000010101112111121121112221222121112212112211222222221122221121211112112121121212211111111111111111111111", "positions_angstrom": [[4.498, 6.254, 10.367], [4.583, 10.281, 6.025], [0.645, 6.725, 15.689], [1.625, 0.653, 11.999], [1.07, 9.671, 12.544], [6.955, 5.687, 12.117], [7.96, 3.932, 8.41], [3.571, 0.845, 5.267], [2.392, 4.998, 7.529], [3.443, 2.555, 11.208], [5.756, 6.878, 9.553], [8.937, 9.019, 11.372], [2.43, 1.911, 5.784], [3.013, 1.003, 11.256], [4.799, 3.077, 10.397], [3.006, 0.573, 9.703], [4.439, 0.126, 7.628], [0.379, 4.262, 12.22], [9.932, 1.533, 7.283], [8.419, 6.17, 11.647], [9.148, 2.522, 10.704], [4.378, 6.924, 11.82], [4.771, 2.489, 8.805], [4.207, 9.861, 13.584], [8.566, 2.113, 12.2], [3.667, 1.329, 8.429], [3.122, 6.54, 9.599], [2.744, 3.464, 5.355], [8.448, 7.494, 6.581], [9.975, 9.959, 12.224], [4.144, 0.136, 12.088], [3.612, 7.319, 6.312], [6.543, 10.506, 16.006], [7.721, 10.218, 5.843], [0.664, 5.128, 5.663], [2.115, 6.365, 8.36], [6.062, 6.389, 8.05], [7.367, 8.245, 15.249], [2.249, 4.91, 5.904], [8.604, 1.15, 8.137], [9.87, 1.815, 5.679], [4.714, 4.664, 10.382], [9.932, 8.578, 10.17], [8.294, 3.722, 10.0], [9.361, 3.34, 5.342], [0.924, 1.578, 5.214], [7.606, 2.42, 7.952], [9.434, 7.773, 7.859], [8.337, 8.736, 5.541], [9.848, 7.237, 9.292], [4.711, 6.505, 7.19], [6.043, 2.579, 11.278], [7.852, 10.403, 7.456], [0.126, 3.149, 11.028], [9.651, 4.77, 6.085], [9.295, 4.494, 7.658], [0.677, 6.376, 9.076], [6.132, 10.405, 5.498], [3.072, 6.178, 5.255], [8.741, 6.305, 10.053], [4.128, 8.732, 5.725], [7.008, 7.414, 7.275], [8.808, 6.131, 5.751], [6.715, 4.896, 8.04], [2.352, 7.602, 7.321], [0.467, 3.406, 13.612], [8.712, 0.802, 5.1], [3.38, 8.564, 14.0], [2.51, 1.845, 7.411], [9.108, 1.229, 9.701], [9.406, 5.056, 12.362], [1.616, 5.241, 12.027], [9.009, 1.662, 23.522], [9.225, 7.062, 19.451], [8.256, 2.796, 17.11], [9.002, 2.822, 15.241], [10.494, 1.666, 19.968], [8.979, 3.413, 21.568], [8.541, 0.929, 18.047], [2.531, 9.37, 18.742], [1.324, 8.648, 23.596], [2.613, 1.365, 19.368], [8.092, 4.679, 17.384], [0.994, 6.95, 14.153], [5.134, 5.15, 22.052], [9.013, 8.654, 23.532], [8.976, 10.402, 21.576], [3.936, 5.989, 14.262], [6.253, 3.404, 21.756], [3.763, 1.655, 23.534], [8.982, 6.912, 21.567], [2.229, 4.175, 19.144], [1.009, 6.907, 21.767], [3.983, 3.276, 19.188], [5.069, 4.948, 19.765], [10.021, 5.178, 20.023], [3.765, 8.646, 23.522], [7.723, 6.904, 23.148], [3.978, 3.301, 17.089], [10.389, 5.158, 22.054], [0.986, 9.953, 14.142], [3.412, 6.584, 18.262], [7.718, 3.408, 23.148], [3.73, 6.884, 21.574], [5.382, 6.798, 18.99], [1.108, 0.066, 19.621], [10.389, 8.653, 22.065], [3.724, 10.407, 21.578], [3.724, 3.395, 21.568], [3.763, 5.141, 23.528], [10.39, 1.656, 22.06], [1.322, 1.656, 23.591], [1.32, 5.156, 23.586], [7.721, 10.406, 23.156], [7.627, 6.299, 16.452], [8.056, 10.46, 13.984], [1.001, 3.406, 21.77], [2.474, 10.402, 23.166], [6.574, 8.651, 23.58], [1.002, 10.403, 21.782], [0.452, 3.564, 19.424], [1.742, 7.532, 18.511], [6.568, 5.155, 23.578], [9.024, 9.973, 16.058], [9.01, 5.162, 23.519], [2.525, 6.828, 12.935], [4.255, -0.011, 19.198], [6.388, 2.436, 17.255], [6.894, 5.437, 14.822], [2.473, 6.898, 23.159], [0.497, 3.476, 15.689], [0.276, 8.569, 19.936], [5.132, 1.655, 22.058], [5.114, 8.68, 19.766], [6.57, 1.661, 23.581], [0.255, 10.323, 17.722], [1.519, 7.917, 16.508], [5.141, 8.65, 22.056], [5.158, 1.639, 15.974], [6.248, 10.405, 21.772], [4.156, 0.329, 17.258], [2.473, 3.402, 23.157], [6.255, 6.9, 21.758], [7.411, 6.78, 18.758], [8.623, 7.664, 12.266], [9.211, 10.149, 17.633], [6.569, 0.668, 12.292], [5.745, 9.398, 13.483], [1.744, 8.414, 11.888], [7.283, 3.796, 13.358], [8.716, 8.911, 18.309], [10.32, 3.215, 17.586], [9.554, 6.597, 15.843], [7.598, 9.777, 11.05], [10.597, 6.584, 18.16], [1.162, 1.681, 15.595], [5.602, 6.558, 16.985], [2.179, 10.171, 16.003], [5.794, 7.077, 13.592], [3.793, 5.402, 16.33], [6.054, 2.229, 14.237], [1.45, 5.262, 16.041], [5.111, 1.678, 19.862], [7.6, 9.748, 15.259], [10.034, 1.184, 13.846], [3.836, 0.507, 14.674]]}, "notes_on_the_results": {"known_limit": "Where our DFT code holds a lanthanide's 4f shell in the core, it uses pslibrary's PAW files with an added f projector. That projector was set by agreement with VASP, so a repeat in VASP isn't wholly independent. "}, "run_times": ["melt and quench of 2 cells with the learned potential PET-MAD, 64 runs (166 atoms): 2,420 to 5,360 s each on 4 vCPUs (AMD EPYC, Intel Xeon).", "r²SCAN relaxation in our DFT code, 128 runs (166 atoms): 146 to 1,028 s each on 16 vCPUs (AMD EPYC, Intel Xeon).", "HSE06 single point in our DFT code, 4 runs (166 atoms): 544 to 955 s each on 16 vCPUs (AMD EPYC, Intel Xeon)."]}